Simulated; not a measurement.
{"formula": "GaPaV2O8", "space_group": "Cmmm", "property": "altermagnetism and spin splitting", "method": {"name": "r²SCAN", "program": "dft", "known_error": "Its classing of a given order agreed with a second analysis for all 137 antiferromagnets in our tests, so it is as sure as the calculated order and structure."}, "notes": ["In the calculated order, spins are opposed in all of the V–V pairs at 2.83 Å and in none at 3.51 Å. The real crystal's pattern can be another.", "The values leave out spin–orbit coupling.", "The remaining notes are on the crystal's structure and ground state.", "Few compounds of Pa have been made, so a missing competing phase is likelier than usual.", "r²SCAN can choose the wrong magnetic order, or give one to a crystal that really has none."], "caution": "The crystal's structure or ground state is in some doubt; see the notes after the results.", "structure": {"cell": {"a": 6.424, "b": 6.58, "c": 6.342}, "sites": [["Ga", "2a", 0, 0, 0], ["Pa", "2d", 0, 0, 0.5], ["V", "4l", 0, 0.5, 0.2233], ["O", "4i", 0, 0.3054, 0], ["O", "4j", 0, 0.3168, 0.5], ["O", "8o", 0.2113, 0, 0.2262]], "relaxed_in": "r²SCAN", "starting_structure": "a calculated one from the Alexandria database"}, "values": {"is_altermagnet": false, "largest_spin_moment_within_a_sphere_μB": 0.74}, "ground_state": {"method": "r²SCAN", "program": "dft", "energy_above_hull_meV_per_atom": 105, "magnetic_order": "antiferromagnetic"}, "notes_on_the_results": {"notes": ["It isn't an altermagnet, since a translation takes one spin's atoms to the other's, which makes the two spins' bands the same at every k-point. None of the orders that were searched is one.", "The remaining notes are on the crystal's structure and ground state.", "Without a U, the gap in r²SCAN of a compound with moments on an open d shell can be several times too narrow."]}}